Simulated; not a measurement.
{"formula": "Zn2In2F7", "space_group": "C2/m", "property": "lattice thermal conductivity", "of": {"temperature_K": 300}, "method": {"name": "harmonic phonons by finite displacements in r²SCAN", "program": "Our DFT code for the forces and phonopy 4.13 for the interpolation, with our own scripts for the force constants and sums", "known_error": "In our tests of r²SCAN, 11 of 136 crystals with a measured structure had an imaginary mode, and in 7 crystals whose lowest mode was at 20i to 73i cm⁻¹, VASP's lay within 9 cm⁻¹ of it."}, "notes": ["The electrons are smeared by 0.15 eV, which weakens any anomaly that comes from the Fermi surface.", "In a metal an imaginary mode can depend on the functional: in our test on a compound without moments, one of about 70i cm⁻¹ in r²SCAN was a real 75 in PBEsol.", "The k-points can move a metal's low modes far: in our tests a denser mesh raised one by half in one metal, and made a large imaginary one real in another.", "Wavevectors q are in the reciprocal axes of the conventional cell."], "caution": "Some of these results are doubtful; see the notes after them.", "structure": {"cell": {"a": 8.366, "b": 6.59, "c": 5.37, "beta": 92.4}, "sites": [["Zn", "4i", 0.2408, 0, 0.5286], ["In", "4g", 0, 0.2255, 0], ["F", "2c", 0, 0, 0.5], ["F", "4i", 0.4331, 0, 0.7653], ["F", "8j", 0.217, 0.284, 0.7287]], "relaxed_in": "r²SCAN", "starting_structure": "a calculated one from the Alexandria database"}, "values": {"conductivity_W_per_m_K": null}, "ground_state": {"method": "r²SCAN", "program": "our DFT code", "energy_above_hull_meV_per_atom": 102, "magnetic_order": "none"}, "notes_on_the_results": {"notes": ["No conductivity was calculated, since the Boltzmann equation needs every phonon to be real.", "The imaginary modes weren't calculated again with more k-points, although too few can make one where the bands are steep.", "There are imaginary modes at 4 of the 6 wavevectors that were calculated. The lowest calculated mode is 194i cm⁻¹ at q = (1/2, 1/2, 1/2). It has 97% of its kinetic energy on F. F moves furthest. So the crystal, as calculated, would distort at 0 K, unless zero-point motion prevents it. Heat can make such a structure stable, which harmonic phonons can't show.", "The remaining notes are on the crystal's structure and ground state.", "In our runs, under 1% of the halogen-rich crystals that began from a measured structure were metals without moments. So the real crystal may distort, split its valences or take moments, and have a gap, though HSE06 seldom opened one in such a metal's own structure."]}, "run_times": {"this_property": ["Our DFT code, r²SCAN single point, 90 runs: from 8 s (11 atoms, 480 k-points) to 85 s (22 atoms, 240 k-points) on 16 vCPUs, summing to 72 min.", "phonopy, phonon spectrum and thermal properties from given force constants (11 atoms): 2 s on 4 vCPUs (AMD EPYC).", "phonopy, phonon density of states from given force constants (11 atoms): 2 s on 4 vCPUs (AMD EPYC).", "Together these used 19 vCPU-hours."]}}